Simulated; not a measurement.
{"formula": "Ba2Sr3Zn7", "space_group": "P-62m", "property": "orbital make-up of the electronic states", "method": {"name": "r²SCAN, with Löwdin's projections of the states", "program": "our DFT code", "known_error": "In our tests on 61 crystals, our DFT code and VASP agreed within 0.05 eV on a centre and 1 point on a share nine times in ten, but another choice of orbitals often changes a share by 10 to 60% of itself, and typically moves a centre by 0.1 eV, or by 0.3 for an early metal's d and 0.7 for a metal's p."}, "notes": ["Our DFT code projects the states on free atoms' orbitals, made orthogonal by Löwdin's method, and our own script averages over energy, so counts and shares are approximate.", "A shell's centre is the mean energy of the middle 80% of its filled states, over all its element's atoms, and its marks are the means around their 10% and 90% points. Its count includes its share of the bonds, so a formally empty shell has one too.", "In our tests against measurement (in arXiv:1505.05245 and arXiv:2007.11150), r²SCAN put the d states of Zn and Cd 1.6 to 3.2 eV too high.", "Energies are from the Fermi level, and states are counted down to −17 eV. A shell may have gaps between its marks, so its centre is a mean and needn't be a level. Weight in a distant band can pull a mark far out, and the centre too.", "Densities of states are of both spins, and are converged to about 5%, except beside narrow peaks and in dips. Those at the Fermi level are averaged over about 0.1 eV, so beside a steep edge they take in its tail.", "The empty d shells of Ba and Sr are projected on for the shares, and not for the counts.", "The d shells of Ba and Sr are wide enough to take in part of the neighbours' states, so their weight at the Fermi level can be too high.", "These states are calculated without spin–orbit coupling, which would split Ba 5p."], "caution": "Some of these results are doubtful; see the notes after them.", "structure": {"cell": {"a": 9.767, "c": 4.43}, "sites": [["Ba", "2c", "1/3", "2/3", 0], ["Sr", "3g", 0.2521, 0, 0.5], ["Zn", "1a", 0, 0, 0], ["Zn", "3f", 0.7257, 0, 0], ["Zn", "3g", 0.6034, 0, 0.5]], "relaxed_in": "r²SCAN", "starting_structure": "a calculated one, made by putting other elements into a structure from the Materials Project or the Crystallography Open Database and relaxing it with the learned potential PET-OMat"}, "values": {"filled_shells": {"Ba 5p": {"electrons_per_atom": 6.0, "centre_eV": -14.2, "lower_mark_eV": -14.3, "upper_mark_eV": -14.1}, "Zn 3d": {"electrons_per_atom": 10.0, "centre_eV": -7.32, "lower_mark_eV": -7.7, "upper_mark_eV": -7.0}}, "states_at_the_fermi_level_per_eV_per_atom": 0.69, "mean_states_per_eV_per_atom_in_ranges_from_the_fermi_level": {"−1.5 to 0 eV": 0.58, "−0.3 to 0 eV": 0.75, "0 to 0.3 eV": 0.63, "0 to 1.5 eV": 0.82}, "shares_at_the_fermi_level_percent": {"Ba 5d": 29, "Sr 4d": 24, "the rest": 47}, "states_at_the_fermi_level_per_eV_per_atom_of_its_element": {"Ba 5d": 1.2, "Sr 4d": 0.66, "Zn 3d": 0.005}}, "ground_state": {"method": "r²SCAN", "program": "our DFT code", "energy_above_hull_meV_per_atom": 20, "magnetic_order": "ferromagnetic", "kind_of_order_is_decided_in_this_method": false}, "notes_on_the_results": {"notes": ["Within 1.5 eV of the Fermi level the density of states, per eV and atom and averaged over about 0.1 eV, is highest (1.32) at +0.45 eV. It stays above half of that from +0.23 to +1.23 eV. Within 1.5 eV of the Fermi level it is lowest (0.25) at −0.95 eV.", "The rest of the states lies in shells that aren't named, such as most elements' outer s, or in no orbital, as between the atoms. At the Fermi level it is so large that the named shells are a poor description. Most metals' empty p shells aren't projected on, so their neighbours' counts and shares take in part of that weight.", "The remaining notes are on the crystal's structure and ground state.", "The magnetic order is undecided, since no order with opposed spins was tried. DFT often gives a metal weak moments that the real one lacks, so this one's may not be real."]}, "run_times": {"this_property": ["Our DFT code, r²SCAN single point with density of states, 4 runs (12 atoms, 960-point k-mesh for the density of states, spin-polarised): from 99 s (200 k-points) to 2.5 min (588 k-points) on 16 vCPUs (AMD EPYC), summing to 8.3 min.", "Of these, the runs added for the analysis of the shells (methods run: r²SCAN) used 67 vCPU-minutes.", "Of these, the runs added for the analysis of the Fermi level (methods run: r²SCAN) used 66 vCPU-minutes.", "A calculation may also rest on runs that weren't added for it."]}}